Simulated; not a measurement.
{"formula": "Sc6Al2N", "space_group": "Fm-3m", "property": "surface energy and work function", "of": {"face": "(1 1 1)", "termination": "Sc3Al, with N at 1.26 Å beneath it as cut"}, "method": {"name": "r²SCAN on a slab", "program": "dft", "known_error": "In our r²SCAN tests on four faces of Fe and Ni, work functions were 0.25 to 1.0 eV too low, and Fe's mean surface energy matched measurement; other magnets' are untested."}, "notes": ["The slab was started in the crystal's magnetic order, and no other was tried at the face.", "The surface stress is rough: in our test on one face of a metal, it went from 0.8 to 1.9 N/m with the mesh and the thickness.", "The cut breaks 17.6 Sc–Al (3.14 Å) and 17.6 Sc–Sc (3.19 Å) bonds per nm², for the two new faces together.", "The slab is bare and stoichiometric. A learned potential (PET-OMat) chose its cut and starting positions, from which r²SCAN relaxed it. A reconstruction may have been missed, and no other thickness was tried."], "caution": "The crystal's structure or ground state is in some doubt; see the notes after the results.", "values": {"surface_energy_J_per_m2": 1.29, "work_function_eV": 3.83, "tensile_surface_stress_averaged_over_directions_N_per_m": 0.9, "outer_atoms_move_out_from_slab_middle_A": {"Sc": 0.02, "Al": -0.09}}, "structure": {"cell": {"a": 8.867}, "sites": [["Sc", "24e", 0.2454, 0, 0], ["Al", "8c", 0.25, 0.25, 0.25], ["N", "4a", 0, 0, 0]], "relaxed_in": "r²SCAN", "starting_structure": "a calculated one from the Alexandria database", "slab": {"atoms": 18, "thickness_A": 10.2, "surface_cell": {"a": 6.27, "b": 6.27, "gamma": 120.0}}}, "ground_state": {"method": "r²SCAN", "program": "dft", "energy_above_hull_meV_per_atom": 50, "magnetic_order": "ferromagnetic", "kind_of_order_is_decided_in_this_method": false}, "notes_on_the_results": {"notes": ["The remaining notes are on the crystal's structure and ground state.", "The magnetic order is undecided, since the lowest states are too close to rank with confidence. DFT often gives a metal weak moments that the real one lacks, so this one's may not be real."]}, "run_times": {"this_property": ["The learned potential PET-OMat, first guess at the structure, which DFT may not use (9 atoms): 8 s on 4 vCPUs (AMD EPYC).", "The learned potential PET-OMat, screening and relaxations of candidate slabs, 3 runs (at most 96 atoms): from 18 s (1 face) to 62 s (7 faces) on 16 vCPUs, summing to 1.8 min.", "r²SCAN relaxation in a fixed cell (18 atoms, 36 k-points, spin-polarised, cell with vacuum, 4 steps): 28 s on 16 vCPUs (AMD EPYC).", "r²SCAN relaxation in a fixed cell (27 atoms, 36 k-points, spin-polarised, cell with vacuum, 5 steps): 3.3 min on 4 vCPUs (Intel Xeon 6975P-C).", "r²SCAN single point (18 atoms, 81 k-points, spin-polarised, cell with vacuum): 41 s on 4 vCPUs (AMD EPYC 9R45).", "r²SCAN single point, 3 runs (36 atoms, 63 k-points, spin-polarised, cell with vacuum): 2.2 to 8.4 min each on 16 vCPUs, summing to 14 min.", "r²SCAN single point, 5 runs (9 atoms, spin-polarised): from 95 s (1,215 k-points) to 6.4 min (1,323 k-points) on 4 vCPUs, summing to 17 min.", "r²SCAN single point (27 atoms, 81 k-points, spin-polarised, cell with vacuum): 5 s on one H100 GPU.", "r²SCAN single point (9 atoms, 1,323 k-points, spin-polarised): 1.8 min on 16 vCPUs (AMD EPYC).", "r²SCAN relaxation in a fixed cell, 2 runs (36 atoms, 30 k-points, spin-polarised, cell with vacuum): 91 s (5 steps) and 4.3 min (4 steps) on 16 vCPUs (Intel Xeon).", "Together these used 7.9 vCPU-hours and 5 s of an H100.", "These runs were for 4 cuts of its faces together."]}}